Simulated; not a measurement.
{"formula": "Co3Ru", "space_group": "P-6m2", "property": "magnetic ground state among collinear orders", "method": {"name": "r²SCAN", "program": "dft", "known_error": "On metals of V to Ni other than oxides and halides in our tests, it told rightly whether a magnet has a net moment or is an antiferromagnet in 82 of 96, made strong magnets' net moments 14% too large on average, and gave moments to 13 of 22 that have no magnetic order. Its competing phases and elements may have used one too. Put on one zero, their energies agreed within 0.13 meV per atom in nine of ten, but about one magnetic run in fifty ended in another state."}, "notes": ["The moments are spins alone, and a site's is that within a sphere whose radius is about 0.4 of its atom's shortest bond.", "A label such as Co1 counts that element's sites, in the structure's order.", "r²SCAN puts the magnetic metals Cr, Fe and Co too low in energy beside many of their compounds, so one that has been made can seem unstable, most of all where that element is among its competing phases.", "r²SCAN can give a metal moments that are too large, or that the real one lacks, and can choose the wrong order."], "caution": "Some of these results are doubtful; see the notes after them.", "structure": {"cell": {"a": 2.574, "c": 8.062}, "sites": [["Co", "1a", 0, 0, 0], ["Co", "2h", "1/3", "2/3", 0.2428], ["Ru", "1b", 0, 0, 0.5]], "relaxed_in": "r²SCAN", "starting_structure": "an ordered model of a disordered alloy, made by putting other elements into a structure from the Materials Project or the Crystallography Open Database and relaxing it with the learned potential PET-OMat"}, "values": {"magnetic_order": "antiferromagnetic", "kind_of_order_is_decided_in_this_method": true, "net_moment_μB_per_formula_unit": 0.0, "site_moments_μB": {"Co1": [1.94, -1.94], "Co2": [1.87, -1.87]}, "list_of_orders": [{"order": "the ground state's order (spins opposed in none of the Co1–Co2 pairs at 2.45 Å and all of the Co2–Co2 pairs at 4.21 Å)", "energy_meV_per_magnetic_atom": -20}, {"order": "parallel spins", "energy_meV_per_magnetic_atom": 0}, {"order": "spins opposed in half of the Co1–Co2 pairs at 2.45 Å and all of the Co2–Co2 pairs at 4.21 Å", "energy_meV_per_magnetic_atom": 100}, {"order": "spins opposed in all of the Co1–Co2 pairs at 2.45 Å and all of the Co2–Co2 pairs at 4.21 Å", "energy_meV_per_magnetic_atom": 207}]}, "ground_state": {"method": "r²SCAN", "program": "dft", "energy_above_hull_meV_per_atom": 150}, "notes_on_the_results": {"notes": ["By their coarse meshes of k-points, the list's energies can be several meV off.", "Another structure of this formula, one built by analogy with a form of RuIr₃, in space group I4/mmm, lies 11 meV per atom below the crystal.", "Spins are parallel out to 3.92 Å, and opposed in all of the Co2–Co2 pairs at 4.15 Å and in none of the Co1–Co2 pairs at 4.39 Å. The spins form (001) layers 2.0 to 4.1 Å apart, three up and three down.", "This is the lowest state found from ten collinear starts. The list's distances and energies, per Co, are from rougher runs with fewer k-points, on the structure relaxed from parallel spins. With the two compared states relaxed and with the full k-points, this state lies 24 meV per Co below parallel spins. The list leaves out further states, from +214 up."]}}